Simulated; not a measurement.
{"formula": "Ca4MnFe3O10", "space_group": "P2_1/c", "property": "refractive index and optical absorption", "method": {"name": "r²SCAN+U by independent particles, moved to HSE06's gap, without excitons, local fields, phonons or spin–orbit coupling", "program": "dft", "known_error": "We have no test on magnets, and in our tests on 54 other crystals with direct gaps over 1.2 eV, it missed the refractive index measured below the gap by 3% on average."}, "notes": ["In a magnet one shift for all transitions is crude, and those within an ion's own shell, which colour many such crystals, are missing.", "The onsets share the error of HSE06's gap. In our tests on 44 magnetic insulators of 3d metals, HSE06 missed the measured gap, mostly an edge of absorption, by 0.7 eV on average, and was usually too wide.", "The remaining notes are on the crystal's structure and ground state.", "In our tests on oxides, the gap in r²SCAN with a U missed measured ones by 0.5 eV on average, and was about as often too wide as too narrow.", "r²SCAN+U can choose the wrong magnetic order, or give one to a crystal that really has none."], "values": {"refractive_index_at_long_wavelengths": 2.03, "electronic_permittivity": 4.12, "refractive_index_at_589_nm": 2.11, "refractive_index_at_589_nm_by_polarisation": {"at 34° from c": 2.09, "along b": 2.09, "at 54° from a": 2.14}, "birefringence_at_long_wavelengths": 0.041, "birefringence_at_589_nm": 0.048, "abbe_number": 17, "onset_of_direct_absorption_at_1_per_μm_eV": 3.18, "onset_above_band_gap_eV": 0.53, "onset_of_direct_absorption_at_10_per_μm_eV": 3.99, "direct_absorption_at_589_nm_per_μm": 0, "efficiency_of_an_ideal_solar_cell_0.5_μm_thick_by_direct_absorption_percent": 3.7}, "structure": {"cell": {"a": 5.524, "b": 5.382, "c": 15.967, "beta": 110.1}, "sites": [["Ca", "4e", 0.0879, 0.0291, 0.6098], ["Ca", "4e", 0.3716, 0.0255, 0.8905], ["Mn", "2a", 0, 0, 0], ["Fe", "2d", 0.5, 0, 0.5], ["Fe", "4e", 0.3134, 0.553, 0.7523], ["O", "4e", 0.0636, 0.0371, 0.1473], ["O", "4e", 0.2371, 0.7312, 0.0171], ["O", "4e", 0.2843, 0.2221, 0.0167], ["O", "4e", 0.297, 0.0251, 0.3639], ["O", "4e", 0.3734, 0.5966, 0.2496]], "relaxed_in": "r²SCAN+U (U = 1.7 eV on Mn and 2.5 eV on Fe)", "starting_structure": "a calculated one from the Materials Project"}, "ground_state": {"method": "r²SCAN+U", "program": "dft", "energy_above_hull_meV_per_atom": 3, "magnetic_order": "antiferromagnetic"}, "notes_on_the_results": {"notes": ["Every transition is moved up by 1.30 eV, which makes the least direct gap 2.83 eV, as in HSE06. The band gap in HSE06 is 2.65 eV, and without phonons nothing is absorbed between the two.", "The transition across r²SCAN+U's least direct gap, at Γ, is forbidden or nearly so: its Kane energy 2|p|²/m is under 0.01 eV. The first transition at that point whose mean Kane energy is 1 eV or more lies 0.80 eV higher.", "Direct absorption that is under 1 per μm, but can still matter in a thick piece, begins at the least direct gap of 2.83 eV.", "Some polarisation reaches 1 per μm at 2.93 eV, and at 3.63 eV all of them do, a spread of 0.70 eV. The first polarisation lies at 3° from a and the last nearly perpendicular to the ab plane, 80° apart.", "Up to 10 eV, the mean ε₂, smoothed by 0.1 eV, has peaks of 3.5 at 5.5 eV and 4.5 at 7.1 eV.", "Sunlight (AM1.5G) offers 4.5 mA/cm² above the band gap of 2.65 eV, of which a film 500 nm thick on a mirror, with no reflection at its front, absorbs 1.7 by direct transitions. With only the radiative loss of a perfect absorber with that gap, a film's efficiency would be 3.7%."]}, "run_times": {"this_property": ["HSE06 single point with band energies (36 atoms, 18 k-points, bands at 8 k-points, spin-polarised): 1.9 min on 16 vCPUs (AMD EPYC).", "r²SCAN+U single point with independent-particle optics (36 atoms, 100 k-points, 50-point k-mesh for the optics, 343 bands, k·p interpolation between the k-points, spin-polarised): 3.6 min on 16 vCPUs (AMD EPYC).", "r²SCAN+U single point with independent-particle optics (36 atoms, 100 k-points, 1 k-point for the optics, 130 empty bands, spin-polarised): 2.7 min on 16 vCPUs (AMD EPYC).", "Together these used 2.2 vCPU-hours."]}}